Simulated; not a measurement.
{"formula": "Cu2CdSnSe3S", "space_group": "Cm", "property": "point defect", "of": {"defect": "Sb on Sn's site"}, "method": {"name": "HSE06 supercell at one k-point, with the atoms held where r²SCAN left them after a search in PBEsol, and corrected for its size", "program": "VASP 6.6.1, with our DFT code for the band gap and the permittivities, our DFT code for the step to the valence-band top, and pydefect 0.10.1 for the correction", "known_error": "Twenty donors' levels were 0.13 eV from measured ones on average, but the eight deeper than 0.1 eV were 0.3 off and the worst 1.2; those tests had no host whose gap r²SCAN closes. Any check of this hybrid's levels against measurement, here or in the notes, used r²SCAN's step from the supercell's highest filled level to the valence-band top. None was repeated with the hybrid's own step, which is used here. That step is calculated in our DFT code, and is taken to be the same in VASP."}, "notes": ["Only the nearest neighbours are listed, so longer bonds may be left out.", "The values leave out spin–orbit coupling.", "The remaining notes are on the crystal's structure and ground state.", "r²SCAN puts Cu's and Ag's filled d levels too high, so such a compound's gap is typically 0.6 to 1.1 eV too narrow, and can close."], "caution": "Some of these results are doubtful; see the notes after them.", "structure": {"cell": {"a": 8.172, "b": 8.185, "c": 6.962, "beta": 125.59}, "sites": [["Cu", "4b", 0, 0.2357, 0], ["Cd", "2a", 0.4854, 0, 0.4789], ["Sn", "2a", 0.9977, 0, 0.4849], ["Se", "2a", 0.6104, 0, 0.2018], ["Se", "4b", 0.1355, 0.2452, 0.7686], ["S", "2a", 0.0995, 0, 0.2129]], "relaxed_in": "r²SCAN", "starting_structure": "a calculated one from the Open Quantum Materials Database"}, "values": {"host_band_gap_eV": 0.74, "stable_charges": [1, 0], "transition_levels": [{"charges": "+1/0", "above_valence_band_eV": 0.55, "below_conduction_band_eV": 0.18}]}, "ground_state": {"method": "r²SCAN", "program": "our DFT code", "energy_above_hull_meV_per_atom": 13, "magnetic_order": "none"}, "notes_on_the_results": {"notes": ["Charges from +1 to −1 were calculated, in a supercell of 48 atoms whose images lie 10.7 Å apart. There, at one mean-value k-point, away from Γ, VASP relaxed eleven defect structures with PBEsol, and then, with r²SCAN, the best at each charge that the defect held. A relaxation stops, often at its first step in the second functional, once it is predicted to gain under 4 meV more in the first or 8 meV in the second, and that gain is counted. One that runs out of steps may have up to 50 meV left. The size correction (after Kumagai and Oba) uses a static permittivity of 12.8 to 13.3 by axis, from our DFT code's perturbation theory with r²SCAN. That functional gives this crystal a direct gap of only 0.07 eV, so the permittivity is a rough one, from a coarse k-mesh that avoids the points of high symmetry.", "VASP then ran HSE06 on three of the defect's structures and on the perfect cell, with the atoms held. Those are the states that were stable in r²SCAN or might become so, and the hybrid hasn't tested any other charge. The valence-band top is the perfect cell's highest level, moved by HSE06's own step from its k-point to the true top, and the gap of 0.7 eV is HSE06's by our DFT code. The step from the perfect cell's highest filled level to the valence-band top is 0.17 eV, by two HSE06 runs in our DFT code on r²SCAN's structures: the perfect supercell at its one k-point, and the crystal's own cell on a k-mesh. Having only one k-point shifts that level, usually downwards through the exact exchange, and counting the step from it cancels that error.", "As the Fermi level rises through the gap, the defect's charge goes from +1 to 0. (+1/0) lies 0.55 eV above the valence-band top and 0.18 eV below the conduction-band bottom. No negative state was found to be stable in the gap (though the crossing (0/−1) lies only 0.22 eV inside the conduction band).", "Counting from the valence-band top, the study from r²SCAN's energies, in the same gap, has (+1/0) at 0.62 eV.", "At a charge of +1, it has 1 S at 2.50 Å and 3 Se at 2.60 Å, where Sn had 1 S at 2.47 Å and 3 Se at 2.57 Å. At a charge of 0, with one unpaired electron and 65% of the atoms' spin on one S and three Se, it has 1 S at 2.61 Å and 3 Se at 2.67 Å, where Sn had 1 S at 2.47 Å and 3 Se at 2.57 Å.", "Not every starting structure settled in the search for a distortion that traps an electron at a charge of +1, so a lower state at a charge of 0 may have been missed."]}, "run_times": {"this_property": ["Our DFT code, r²SCAN single point (8 atoms, 60 k-points): 20 s on 4 vCPUs (AMD EPYC).", "Our DFT code, HSE06 single point with band energies, 2 runs (8 atoms, 75 k-points): 94 s (bands at 2 k-points) and 2.4 min (bands at 5 k-points) on 16 vCPUs (AMD EPYC).", "Our DFT code, HSE06 single point (8 atoms, 75 k-points): 60 s on 16 vCPUs (AMD EPYC).", "Our DFT code, r²SCAN single point with band energies (8 atoms, 100 k-points, bands at 4 k-points): 28 s on 4 vCPUs (AMD EPYC).", "Our DFT code, r²SCAN DFPT permittivity and Born charges with their ground state (8 atoms, 45 k-points): 2.4 min on 16 vCPUs (AMD EPYC).", "Our DFT code, r²SCAN DFPT Γ-point phonons with their ground state (8 atoms, 45 k-points): 12 min on 16 vCPUs (AMD EPYC).", "pydefect, finite-size charge corrections, 12 runs: 2 to 3 s each on 4 vCPUs, summing to 26 s.", "Our DFT code, HSE06 single point of the perfect supercell for the step to the valence-band top (48 atoms, 1 k-point): 11 s on 16 vCPUs (Intel Xeon).", "Our DFT code, HSE06 single point with band edges for the step to the valence-band top (8 atoms, 125 k-points): 13 s on 16 vCPUs (Intel Xeon).", "Its runs, timed or not, include those on the perfect crystal, and the semilocal search for the defect's structures."]}}